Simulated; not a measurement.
{"formula": "La2MnNi4Ge3", "space_group": "P-4m2", "property": "altermagnetism and spin splitting", "method": {"name": "r²SCAN", "program": "dft", "known_error": "Its classing of a given order agreed with a second analysis for all 137 antiferromagnets in our tests, so it is as sure as the calculated order and structure."}, "notes": ["In the calculated order, spins are opposed in all of the Mn–Mn pairs at 4.18 Å and in none at 5.91 Å. The real crystal's pattern can be another.", "The remaining notes are on the crystal's structure and ground state.", "r²SCAN can give a metal moments that are too large, or that the real one lacks, and can choose the wrong order."], "structure": {"cell": {"a": 4.181, "c": 9.784}, "sites": [["La", "2g", 0, 0.5, 0.2553], ["Mn", "1a", 0, 0, 0], ["Ni", "1c", 0.5, 0.5, 0.5], ["Ni", "1d", 0, 0, 0.5], ["Ni", "2g", 0, 0.5, 0.8716], ["Ge", "1b", 0.5, 0.5, 0], ["Ge", "2g", 0, 0.5, 0.6233]], "relaxed_in": "r²SCAN", "starting_structure": "a calculated one from the Alexandria database"}, "values": {"is_altermagnet": false, "largest_spin_moment_within_a_sphere_μB": 3.73}, "ground_state": {"method": "r²SCAN", "program": "dft", "energy_above_hull_meV_per_atom": 32, "magnetic_order": "antiferromagnetic"}, "notes_on_the_results": {"notes": ["It isn't an altermagnet, since a translation takes one spin's atoms to the other's, which makes the two spins' bands the same at every k-point. None of the orders that were searched is one."]}}